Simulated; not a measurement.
{"formula": "InSn2Sb3", "space_group": "I4/mmm", "property": "Bader charges", "method": {"name": "r²SCAN+rVV10, with Bader's analysis of the density", "program": "our DFT code", "known_error": "In our tests on over 100 crystals, our DFT code's and VASP's mean charges of an element differed by 0.01 e in the median, and by about 0.3 e at most, in perchlorates, where our DFT code's match a calculation with all the electrons."}, "notes": ["Sites are numbered by element in the order of the structure's list, and are given only where an element's atoms differ by 0.05 e or more.", "A Bader charge is not an oxidation state: in a salt it's usually smaller, and in an alloy it also counts how the atoms share the space.", "Our own script averages the atoms' charges, and gives any maximum of the density on a bond between two like atoms of a non-metal or metalloid to those atoms.", "Electrons between the atoms, as in an electride, count as an atom's unless the density has a maximum there.", "The values leave out spin–orbit coupling."], "values": {"mean_charges_e": {"In": 0.47, "Sn": 0.37, "Sb": -0.4}, "charges_of_unlike_sites_e": {"Sb1": -0.44, "Sb2": -0.38}, "mean_basin_volumes_Å3": {"In": 23.2, "Sn": 25.3, "Sb": 31.8}}, "structure": {"cell": {"a": 4.308, "c": 18.235}, "sites": [["In", "2a", 0, 0, 0], ["Sn", "4e", 0, 0, 0.3327], ["Sb", "2b", 0, 0, 0.5], ["Sb", "4e", 0, 0, 0.1663]], "relaxed_in": "r²SCAN+rVV10", "starting_structure": "a calculated one from the Alexandria database"}, "ground_state": {"method": "r²SCAN+rVV10", "program": "our DFT code", "energy_above_hull_meV_per_atom": 52, "magnetic_order": "none"}, "run_times": {"this_property": ["Our DFT code, r²SCAN+rVV10 single point with Bader charges (6 atoms, 512 k-points): 18 s on 4 vCPUs (AMD EPYC)."]}}